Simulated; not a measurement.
{"material": "amorphous Hf₉₂Si₈ oxynitride with 16% N", "nominal_atomic_percent": {"Hf": 32.26, "N": 10.39, "O": 54.55, "Si": 2.81}, "how_its_cells_were_made": "The learned potential PET-MAD-S 1.6 cooled 6 melts of about 97 atoms (starting temperature 4300 to 4500 K) at 94 to 98 K/ps, with its pressure corrected to DFT's, to 45% of their starting temperature, and then to 300 K in a few ps. VASP, in r²SCAN+rVV10 without spin, then relaxed each glass's atoms and volume at 0 K. Springs kept the hot anions from pairing. So fast a quench leaves more disorder than a real glass has, and the composition may really crystallise or unmix.", "cell": "Number 6 of 6. One cell's values scatter about the glass's.", "atoms_in_the_cell": {"Hf": 32, "N": 10, "O": 53, "Si": 2}, "structure": {"method": "A learned potential's quench, last relaxed in r²SCAN+rVV10 by our DFT code.", "cubic_cell_side_angstrom": 10.53, "positions_angstrom": {"Hf": [[4.8, 4.47, 7.68], [9.09, 0.71, 8.87], [7.11, 2.44, 0.6], [10.44, 4.75, 5.47], [9.11, 4.48, 8.52], [8.17, 9.81, 1.37], [5.04, 2.36, 4.23], [10.15, 10.48, 5.77], [7.05, 10.0, 4.43], [0.39, 8.49, 9.55], [7.43, 4.58, 3.03], [3.92, 8.45, 9.18], [3.47, 9.78, 3.9], [2.23, 2.85, 6.78], [6.69, 6.0, 10.12], [5.51, 7.24, 2.93], [4.42, 4.32, 1.29], [2.02, 2.19, 3.44], [1.87, 7.72, 6.77], [7.62, 8.56, 8.43], [4.99, 7.79, 6.2], [0.89, 0.64, 0.96], [7.73, 6.43, 6.14], [2.83, 5.33, 4.02], [2.24, 7.54, 1.69], [4.6, 0.61, 1.11], [7.48, 2.57, 6.3], [5.25, 0.79, 7.63], [1.79, 5.41, 9.36], [10.51, 7.84, 3.97], [9.39, 1.85, 3.23], [0.37, 4.5, 1.51]], "N": [[6.14, 5.6, 1.61], [7.08, 8.35, 6.42], [3.55, 3.56, 3.1], [9.12, 9.34, 9.99], [1.12, 6.05, 2.89], [3.25, 1.4, 7.91], [1.96, 9.26, 8.28], [0.61, 2.54, 1.97], [6.0, 1.06, 5.73], [8.18, 6.43, 8.39]], "O": [[9.94, 0.12, 2.07], [3.61, 6.95, 7.61], [4.93, 5.06, 9.69], [0.44, 4.03, 7.3], [5.83, 5.85, 6.72], [4.87, 2.44, 0.32], [3.18, 8.76, 5.62], [9.42, 9.71, 7.52], [1.54, 3.61, 4.88], [2.63, 0.67, 2.07], [5.99, 2.88, 7.77], [8.66, 1.3, 5.3], [5.31, 8.89, 4.47], [3.2, 1.16, 4.77], [9.57, 6.56, 5.23], [6.67, 3.56, 4.74], [0.14, 6.87, 0.38], [7.88, 7.42, 0.51], [2.29, 4.6, 0.62], [9.5, 8.18, 2.26], [6.01, 3.13, 2.37], [2.84, 4.22, 8.18], [4.35, 6.54, 4.57], [8.74, 2.48, 7.98], [3.71, 6.15, 2.21], [0.91, 1.08, 6.98], [9.39, 3.81, 4.05], [0.72, 6.82, 8.28], [0.8, 0.83, 9.45], [6.9, 8.8, 2.63], [2.71, 7.12, 10.19], [4.04, 8.67, 2.14], [0.03, 4.47, 9.96], [7.03, 6.3, 4.13], [1.73, 8.73, 3.29], [9.01, 9.31, 4.5], [7.71, 0.74, 2.96], [6.52, 0.37, 0.69], [1.38, 9.2, 0.62], [9.07, 5.54, 1.9], [0.64, 8.79, 5.63], [3.99, 3.58, 5.95], [4.81, 9.37, 7.56], [5.04, 0.58, 3.14], [3.97, 10.17, 10.09], [7.1, 0.22, 8.47], [7.61, 4.1, 9.91], [5.89, 7.81, 9.41], [1.62, 6.08, 5.57], [8.44, 3.15, 1.88], [0.48, 1.1, 4.29], [8.53, 4.49, 6.48], [8.76, 1.37, 0.16]], "Si": [[1.9, 0.43, 8.19], [9.25, 6.99, 1.21]]}}, "density": {"method": "The volume that VASP's r²SCAN+rVV10 gave after the learned potential's quench.", "known_error": "It was 4% from the measured density (root mean square) in 45 oxide glasses and dense films.", "g_per_cm3": 9.61}, "thermal_conductivity": {"method": "Calculated by the harmonic theory of Allen and Feldman, in r²SCAN+rVV10 without spin, by our plane-wave PAW DFT code. That relaxed the cell's atoms again at its volume, to 0.003 eV/Å, and found its force constants by perturbation theory, at 500 eV and Γ. They were interpolated to 4×4×4 wavevectors, with the long-ranged forces of the Born charges. A mode's diffusivity sums its couplings to the others by the heat flux, and we gave that sum's delta function a Gaussian's standard deviation of 1.2 meV, which is four spacings of the lower half of the modes. The modes have Bose–Einstein statistics, and the structure is frozen at every temperature. Anharmonicity, the long free paths of sound waves, any electrons' heat and a film's interfaces are left out.", "known_error": "It usually reads low, and it failed its check on films. For about 55 bulk oxide glasses at room temperature, it gave a median 0.8 of the measured value, and 0.65 to 1.1 for eight in ten. About a quarter of those were measured as diffusivities, which we multiplied by our own heat capacities. For 19 oxide and nitride films the median was 0.8 too, but that range was 0.5 to 1.6, and it predicted the changes between one laboratory's films no better than assuming none. In–Zn and In–Ga–Zn oxides read 0.45 to 0.75, and no oxide of Hf or Zr could be checked. Other temperatures are nearly unchecked, and the cold values can be much lower still, as Si₃N₄'s was at 100 K.", "cautions": ["Some of these results are doubtful; see the notes after them."], "at_300_k_w_per_m_k": 0.853, "along_x_y_and_z_at_300_k_w_per_m_k": [0.906, 0.839, 0.813], "by_temperature_w_per_m_k": {"100 K": 0.421, "150 K": 0.576, "200 K": 0.697, "250 K": 0.787, "300 K": 0.853, "400 K": 0.935, "500 K": 0.981, "600 K": 1.01}, "notes_on_the_results": {"cautions": ["In this cell, some interpolated modes away from Γ are imaginary, and are left out."]}}, "dielectric_response": {"method": "Perturbation theory in r²SCAN+rVV10 by our DFT code, on a shifted 2×2×2 mesh, with the ions' part from the harmonic modes at Γ. One soft mode can dominate that part in a cell.", "known_error": "These weren't themselves checked against measurements. In 356 oxide cells both constants were a median 2% above those of a method in VASP, whose static constant erred by about 25% against measured oxides. That one was 1.6 to 1.8 times too high for five of nine films with much La or Zr, and only 0.4 to 0.6 of the four highest measured constants, those of Nb₂O₅, SrTa₂O₆, LaLuO₃ and a bismuth borate.", "electronic_dielectric_constant": 4.91, "static_dielectric_constant": 22.8, "mean_born_charges_e": {"Hf": 5.04, "N": -3.16, "O": -2.58, "Si": 3.46}}, "run_times": ["r²SCAN+rVV10 relaxation, perturbation theory with a field and Allen–Feldman sums in our DFT code (97 atoms): 777 s on 16 vCPUs (AMD EPYC)."]}